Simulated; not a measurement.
{"fragment": "SiFI2", "formula": "SiFI2", "face": "HfSi(210)", "about": "Part of a network of reactions for the thermal atomic layer deposition of HfSi on itself. The slab was cut from the crystal at rev-vdW-DF2's lattice (a = 6.878, b = 3.778, c = 5.234 Å), and is 6.0 Å thick, with its lowest 42% of atoms held and Si outermost. In rev-vdW-DF2 it had the lowest surface energy of 39 endings of 9 low-index faces that aren't polar, each in its smallest cell, at chemical potentials midway between those of the film's equilibria with its two neighbouring solids. In rev-vdW-DF2's tests of this slab with Cl, CO and an adatom, a finer k-mesh than the energies' moved an energy of adsorption by up to 0.004 eV (0.2%), a wider cell (where the site was the same) by 0.009 eV (0.5%), and more held layers by 0.07 eV (4.1%), where the percentages are of those energies' mean size.", "method": "Plane-wave PAW DFT. rev-vdW-DF2 made the structures and vibrations, from starts that learned potentials proposed, and r²SCAN+rVV10, optB88-vdW and RPBE are single points on those structures. optB88-vdW is close kin to rev-vdW-DF2, so their agreement shows little, and RPBE has no dispersion, so it binds large fragments too weakly. A star marks what is adsorbed. Each fragment is alone in its cell on a clean face, where a film that grows is crowded and rough. Energies are electronic, with no zero-point energy unless they say so. The slab is Hf24Si24, with its lowest 20 atoms held, in a cell of 1.07 nm² by 22.5 Å, with a dipole correction. Its k-mesh is 2×2 shifted for structures and 3×3 for energies, which are extrapolated from a Gaussian smearing of 0.2 eV. Each energy had a search for lower electronic states. rev-vdW-DF2's also tested for a magnet, and the other methods have spin only where it found one. Free molecules and solids were relaxed in rev-vdW-DF2 too, in cells and meshes of their own, and each method has one cutoff for them and the slab. Atoms count as bonded within 1.22 times the sum of their covalent radii plus 0.1 Å, and hollows of different stacking aren't told apart. Wavenumbers are with the slab held still, so by the reduced mass the stretch of a bond to one of its atoms is too low, by up to about half where that atom is much the lighter.", "search": "The learned potential PET-MAD relaxed 112 starts, which were made by docking it at random sites. It then tried 64 changes to the lowest. Another learned potential relaxed 144 more starts. DFT relaxed 5 of the proposed structures.", "known_errors": ["Against 9 binding energies of H, O and small molecules on Ru, Rh and Ir, derived from measurements, the mean absolute error was 0.33 eV (29% of the mean size) in rev-vdW-DF2, 0.49 (43%) in r²SCAN+rVV10, 0.33 (29%) in optB88-vdW and 0.29 (25%) in RPBE. In rev-vdW-DF2, all of them were too strong. RPBE's error is mostly that of NH₃ and two alkanes, which it binds too weakly or not at all. In rev-vdW-DF2, 7 differences between them of over 0.2 eV (0.61 on average) were 25% off, and 100% had the right sign. So rev-vdW-DF2 missed our pass mark (0.2 eV and 25%, with differences under 50% off and 85% right in sign). Trends between faces are barely tested. No measured case had a halogen, a precursor or a large ligand, or was on Mo or a compound.", "A random 75 early fragments were searched again, about three times as hard and from another seed. In rev-vdW-DF2 that found a state over 0.1 eV lower (3% of a mean formation energy) in 6 of them, by at most 0.8 eV. The larger ones among them had had about 50 to 65 starts on PET-MAD, where later ones have 112."], "first_starts_that_became_something_else_on_PET-MAD": {"SiFI* + I*": 53, "SiF* + 2 I*": 8, "SiI* + F* + I*": 1}, "formation_energy_eV": {"reaction": "HF(g) + SiH4(g) + 2 HI(g) → SiFI2* + 3.5 H2(g)", "rev-vdW-DF2": -4.9, "r²SCAN+rVV10": -4.96, "optB88-vdW": -5.01, "RPBE": -3.52, "range": "1.49 eV, 32% of their mean size (0.11 eV without RPBE)", "signs": "agree"}, "in_rev-vdW-DF2": {"bonded": "Si to 1 Hf; I to 1 Hf (×2)", "bonds_to_the_slab_Å": {"Si2–Hf(s)": [2.64], "I3–Hf(s)": [2.97], "I4–Hf(s)": [2.94]}, "own_bonds_Å": {"F1–Si2": 1.62, "Si2–I3": 2.75, "Si2–I4": 2.73}, "bader_charge_e": -0.72, "bader_charges_e": {"F1": -0.87, "Si2": 1.05, "I3": -0.45, "I4": -0.45}, "work_function_eV": {"clean": 4.4, "with_it": 4.83}, "d_band_centre_of_the_bonded_atoms_when_clean_eV": 1.4, "largest_move_of_a_slab_atom_Å": 0.16, "wavenumbers_cm-1": "32 40 43 69 91 98 122 138 154 220 272 795", "poses_and_their_eV_above_it_on_the_structures_mesh": [["Si to 1 Hf; I to 1 Hf (×2)", 0.0], ["Si to 1 Hf; I to 1 Hf (×2)", 0.13], ["F to 1 Hf; Si to 1 Si; I to 1 Hf (×2)", 0.41], ["F to 1 Hf; Si to 1 Hf and 1 Si; I to 2 Hf; I to 1 Hf", 0.49], ["F to 1 Hf; Si to 1 Hf and 1 Si; I to 2 Hf (×2)", 0.5]], "structure_Å": "F1 0.00 0.00 3.02; Si2 -0.87 -0.52 1.75; I3 -1.28 -3.09 2.63; I4 -3.30 0.38 2.59; Hf(s) -0.47 -0.33 -0.85; Hf(s) -1.11 -3.61 -0.29; Hf(s) -3.48 1.02 -0.28"}, "run_times": ["a search for a fragment's poses with the learned potential PET-MAD (52 atoms): 198 s on 16 vCPUs (AMD EPYC).", "relaxations with a learned potential, and not DFT (52 atoms): 23 s on one shared H100.", "rev-vdW-DF2 relaxation of a slab, 6 runs (48 to 52 atoms): 48 to 164 s each on 16 vCPUs (AMD EPYC, Intel Xeon).", "rev-vdW-DF2 single point on a slab, with a search for lower electronic states, 3 runs (48 to 52 atoms): 25 to 590 s each on 16 vCPUs (Intel Xeon).", "r²SCAN+rVV10 single point on a slab, with a search for lower electronic states, 2 runs (48 to 52 atoms): 90 to 155 s each on 16 vCPUs (AMD EPYC, Intel Xeon).", "optB88-vdW single point on a slab, with a search for lower electronic states, 2 runs (48 to 52 atoms): 44 to 50 s each on 16 vCPUs (AMD EPYC, Intel Xeon).", "RPBE single point on a slab, with a search for lower electronic states, 2 runs (48 to 52 atoms): 24 to 30 s each on 16 vCPUs (AMD EPYC, Intel Xeon).", "rev-vdW-DF2 force constants of an adsorbate by finite differences in the DFT code (52 atoms): 489 s on 16 vCPUs (Intel Xeon)."]}